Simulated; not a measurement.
{"formula": "Ba2PbPuO6", "space_group": "Fm-3m", "property": "relaxed structure and formation energy", "method": {"name": "r²SCAN", "program": "dft", "known_error": "On compounds of Pa to Cm in our tests, with or without rVV10, it missed over 50 measured formation enthalpies by 0.07 to 0.08 eV per atom and 147 volumes by 2.2% on average."}, "notes": ["DFT took every step of the relaxation. No distortion of lower symmetry was looked for, except any that an order of spins or orbitals brings, so the crystal may be unstable against one.", "The values with spin–orbit coupling rest on a further run, with no atom moved and the spins started along c. All the others leave it out. With Pa to Cm we haven't tested the coupling's effect on the formation energy against measurement, and it can differ much between functionals and between programs.", "The hull is built from a list of measured and predicted phases of these elements, in the same method. Most of those were relaxed by a learned potential and then loosely by DFT, which in a few left the potential's cell as it was.", "In our tests the cohesive energies of Th to Cm missed by up to 1 eV per atom.", "Without spin–orbit coupling, which lowers free atoms of Tl, Pb, Bi and Po, the cohesive energy is too high.", "The density takes Pu's mass number as 244.", "The formation energy is relative to bcc Ba, fcc Pb, distorted δ-Pu (not its usual form, antiferromagnetic in r²SCAN, unlike the real metal) and O₂ molecules.", "A partly filled 5f shell has several states in r²SCAN, and a calculation can end in one that is up to 0.1 eV per atom above the lowest, with another gap and another ranking of the magnetic orders.", "The moments on plutonium are the spins alone, without the orbital moment, which opposes the spin and is usually as large or larger. The real moments on plutonium, and their order, may be quite different, or they may vanish.", "Plutonium has no stable isotope, so this crystal is radioactive.", "Its gap is called direct or indirect in the zone of the magnetic cell, which is twice as large as the crystal's primitive cell and folds its bands. r²SCAN puts the filled 5f levels of plutonium too high and the empty ones too low, so the real gap may be much wider than r²SCAN's, as it was by 1.5 to 2 eV in our tests of three dioxides.", "r²SCAN can choose the wrong magnetic order, or give one to a crystal that really has none."], "caution": "Some of these results are doubtful; see the notes after them.", "structure": {"cell": {"a": 8.685}, "sites": [["Ba", "8c", 0.25, 0.25, 0.25], ["Pb", "4a", 0, 0, 0], ["Pu", "4b", 0.5, 0.5, 0.5], ["O", "24e", 0.2482, 0, 0]], "relaxed_in": "r²SCAN", "before_relaxation": {"source": "a calculated one from the Open Quantum Materials Database", "space_group": "Fm-3m", "cell": {"a": 8.715}, "sites": [["Ba", "8c", 0.25, 0.25, 0.25], ["Pb", "4a", 0, 0, 0], ["Pu", "4b", 0.5, 0.5, 0.5], ["O", "24e", 0.2475, 0, 0]]}}, "values": {"formation_energy_eV_per_atom": -2.612, "energy_above_hull_meV_per_atom": 70, "cohesive_energy_eV_per_atom": 5.33, "band_gap_eV": 0.59, "gap_is_direct": true, "least_direct_gap_eV": 0.59, "density_g_per_cm3": 8.33, "volume_Å3_per_atom": 16.38, "magnetic_order": "antiferromagnetic", "kind_of_order_is_decided_in_this_method": true, "net_moment_μB_per_formula_unit": 0.0, "formation_energy_with_spin_orbit_eV_per_atom": -2.619, "band_gap_with_spin_orbit_eV": 0.73, "dimensions_of_bonding": 3, "is_polar": false, "nearest_neighbours_Å": {"Pb–O": 2.16, "Pu–O": 2.19, "Ba–O": 3.07}, "neighbours": {"Ba": "12 O at 3.07 Å [BaO₁₂ cuboctahedron]", "Pb": "6 O at 2.16 Å [PbO₆ octahedron]", "Pu": "6 O at 2.19 Å [PuO₆ octahedron]", "O": "1 Pb at 2.16 Å, 1 Pu at 2.19 Å and 4 Ba at 3.07 Å"}, "shortest_distances_of_other_pairs_Å": {"Ba–Pb": 3.76, "Ba–Pu": 3.76}, "lowest_mixture_of_other_formulas": [{"formula": "Ba2PuO5", "space_group": "C2/c", "share_of_atoms": 0.8, "formation_energy_eV_per_atom": -3.04, "structure_is_from": "Alexandria"}, {"formula": "PbO", "space_group": "P4/nmm", "share_of_atoms": 0.2, "formation_energy_eV_per_atom": -1.248, "structure_is_from": "the Materials Project"}], "energy_above_that_mixture_meV_per_atom": 70}, "notes_on_the_results": {"notes": ["Through its 12 O, Ba shares faces with 6 Ba, 4 Pb and 4 Pu, and corners with 12 Ba. Through its 6 O, Pb shares faces with 8 Ba, and corners with 6 Pu. Through its 6 O, Pu shares faces with 8 Ba, and corners with 6 Pb.", "Started from a learned potential's guess instead, DFT relaxes the crystal into another form, which isn't clearly lower.", "Another structure of this formula, one built by analogy with a form of Ba₂PbCeO₆, in space group R-3, lies 35 meV per atom below the crystal. That structure has a formation energy of −2.647 eV per atom and 17.2 Å³ per atom, and is listed with 10 atoms in its primitive cell. On its own mesh of k-points, that structure's gap is 0.9 eV in r²SCAN (a full calculation may find another magnetic order, and a gap that differs by about 1 eV).", "In its magnetic order, a distortion strains the crystal by up to 0.2%, which is averaged out in the structure that is given.", "Spin–orbit coupling changes the gap by at most a third, and on average narrows the direct gaps by under a third of the least one, so the bands are taken not to be inverted by it."]}, "run_times": {"relaxation_and_ground_state": ["The learned potential PET-OMat, first guess at the structure, which DFT may not use (10 atoms): 13 s on 4 vCPUs (AMD EPYC).", "r²SCAN single point, 22 runs: from 4 s (10 atoms, 5×5×5 k-mesh, light settings) to 32 s (20 atoms, 32 k-points, spin-polarised, light settings) on 4 vCPUs, summing to 5.4 min.", "r²SCAN single point, 6 runs (20 atoms, spin-polarised): from 22 s (64 k-points, light settings) to 71 s (256 k-points) on 16 vCPUs, summing to 4.4 min.", "r²SCAN relaxation, 7 runs (spin-polarised): from 26 s (10 atoms, 5×5×5 k-mesh, 13 steps) to 5.3 min (20 atoms, 108 k-points, 24 steps) on 16 vCPUs, summing to 14 min.", "r²SCAN relaxation, 2 runs (10 atoms, spin-polarised): 12 s (5×5×5 k-mesh, 3 steps) and 14 s (4×4×4 k-mesh, 4 steps) on 4 vCPUs (AMD EPYC).", "r²SCAN single point with band energies, 3 runs (20 atoms, spin-polarised): from 26 s (32 k-points, bands at 12 k-points) to 60 s (108 k-points, bands at 50 k-points) on 16 vCPUs (Intel Xeon), summing to 1.9 min.", "r²SCAN+SOC single point with band energies, 2 runs (20 atoms, 32 k-points): 4.0 min (bands at 12 k-points) and 15 min (with a search for the band edges over many further k-points) on 16 vCPUs (Intel Xeon).", "Together these used 11 vCPU-hours."]}}